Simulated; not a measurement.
{"formula": "K3Ag3Bi2", "space_group": "R-3m", "property": "refractive index and optical absorption", "method": {"name": "r²SCAN with spin–orbit coupling, by independent particles, with the shift that would give HSE06's gap without the coupling, and without excitons, local fields or phonons", "program": "dft", "known_error": "In our tests it missed 15 measured gaps of compounds of Tl, Pb or Bi by 0.4 eV on average, mostly too low, and eight refractive indices were 4% too high."}, "notes": ["Each transition is smeared by 0.1 eV, which limits how well an onset is placed.", "The remaining notes are on the crystal's structure and ground state.", "The gap in r²SCAN+rVV10 is typically 20 to 30% too narrow, by our tests.", "With spin–orbit coupling a gap in r²SCAN+rVV10 is usually too narrow, so it needn't be nearer the real one than the gap without."], "structure": {"cell": {"a": 6.121, "c": 22.935}, "sites": [["K", "3a", 0, 0, 0], ["K", "6c", 0, 0, 0.4163], ["Ag", "9d", 0.5, 0, 0.5], ["Bi", "6c", 0, 0, 0.2616]], "relaxed_in": "r²SCAN+rVV10", "starting_structure": "a calculated one, made by putting other elements into a structure from the Materials Project or the Crystallography Open Database and relaxing it with the learned potential PET-OMat"}, "values": {"refractive_index_at_long_wavelengths": 3.2, "electronic_permittivity": 10.2, "refractive_index_at_589_nm": 4.75, "refractive_index_at_589_nm_by_polarisation": {"across c": 4.48, "along c": 5.23}, "birefringence_at_long_wavelengths": 0.155, "birefringence_at_589_nm": 0.75, "abbe_number": null, "onset_of_direct_absorption_at_1_per_μm_eV": 1.2, "onset_above_band_gap_eV": 0.05, "onset_of_direct_absorption_at_10_per_μm_eV": 1.86, "direct_absorption_at_589_nm_per_μm": 31, "efficiency_of_an_ideal_solar_cell_0.5_μm_thick_by_direct_absorption_percent": 31.0}, "ground_state": {"method": "r²SCAN+rVV10", "program": "dft", "energy_above_hull_meV_per_atom": 6, "magnetic_order": "none"}, "notes_on_the_results": {"notes": ["Every transition is moved up by 0.23 eV, which without the coupling would make the least direct gap 1.49 eV, as in HSE06. The coupling narrows r²SCAN's least direct gap by 0.32 eV, to 0.93 eV, which the shift makes 1.17 eV. It narrows r²SCAN's band gap by 0.32 eV, and the same change turns the 1.48 eV in HSE06 into 1.15 eV.", "Some polarisation reaches 1 per μm at 1.17 eV, and at 1.68 eV all of them do, a spread of 0.51 eV. By axis, it is first reached at 1.17 eV across c and 1.68 eV along c.", "Up to 8 eV, the mean ε₂, smoothed by 0.1 eV, has a peak of 20 at 2.4 eV.", "Light of 589 nm lies above the direct gap, so the index there is the real part of a complex one, which we haven't tested and which can change fast with the wavelength. The mean index doesn't rise from 656 nm to 486, where it is 4.49 and 3.57, so it has no Abbe number.", "Sunlight (AM1.5G) offers 42.4 mA/cm² above the band gap of 1.15 eV, of which a film 500 nm thick on a mirror, with no reflection at its front, absorbs 39.3. With only the radiative loss of a perfect absorber with that gap, a film's efficiency would be 31.0%.", "Without the coupling, by the same functional and shift, absorption would reach 1 per μm at 1.49 eV, which is 0.01 eV above its band gap of 1.48 eV; the spread between polarisations would be 0.35 eV; at 589 nm the absorption would be 19 per μm and the index 4.76; a film's efficiency would be 31.0%."]}, "run_times": {"this_property": ["r²SCAN single point, 2 runs (8 atoms): 5 s (49 k-points) and 15 s (196 k-points) on 4 vCPUs (Intel Xeon).", "r²SCAN single point with band energies, 3 runs (8 atoms, 49 k-points): from 9 s (bands at 15 k-points) to 18 s (bands at 48 k-points) on 4 vCPUs (Intel Xeon), summing to 41 s.", "HSE06 single point with band energies (8 atoms, 108 k-points, bands at 4 k-points): 30 s on 16 vCPUs (AMD EPYC).", "r²SCAN+SOC single point with band energies (8 atoms, 49 k-points, with a search for the band edges over many further k-points): 6 s on 16 vCPUs (AMD EPYC).", "r²SCAN+SOC single point with independent-particle optics (8 atoms, 196 k-points, 5,292-point k-mesh for the optics, 202 bands): 13 min on 16 vCPUs (Intel Xeon).", "r²SCAN single point with independent-particle optics (8 atoms, 196 k-points, 5,292-point k-mesh for the optics, 101 bands): 63 s on 16 vCPUs (AMD EPYC).", "r²SCAN single point with independent-particle optics (8 atoms, 108 k-points, 101 bands, k·p interpolation between the k-points): 52 s on 4 vCPUs (Intel Xeon).", "Together these used 4.1 vCPU-hours."]}}